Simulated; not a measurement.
{"formula": "Pd8SiTe2", "space_group": "C2/m", "property": "optical response and colour of a metal", "method": {"name": "r²SCAN", "program": "dft", "known_error": "In our tests on 21 metals, its reflectance near 633 nm missed the measured one by 4 percentage points in the median, but by 19 to 28 in copper, TiN and AuAl₂, and in an earlier test by 38 in VN."}, "notes": ["The spectrum is that of independent particles, without local fields or spin–orbit coupling. The free electrons' damping isn't calculated, but taken as 0.1 eV. The transitions between bands are smeared by 0.1 eV, and their lifetimes, which would smooth peaks and dips, are left out.", "A reflectance is a flat surface's at normal incidence, and the colour is that of its mirror reflection in daylight. They and ε are means over polarisations. The film is free-standing and has that mean ε, and the sunlight is AM1.5G. The sphere is far smaller than the wavelength, and a value for a range is a mean over photon energy.", "The lowest plasmon is taken as the first energy at which ε₁ rises through zero with an ε₂ under 2, or under 5 if that zero is sharp. The strongest peak of energy loss can lie far higher. Over 8 eV ε₁ often grazes zero, so the plasmon can be many eV wide, and another zero could have counted. Its energy hasn't been tested against measurement."], "structure": {"cell": {"a": 14.302, "b": 4.23, "c": 6.536, "beta": 113.44}, "sites": [["Pd", "4i", 0.0818, 0, 0.4139], ["Pd", "4i", 0.1643, 0, 0.9475], ["Pd", "4i", 0.3122, 0, 0.7223], ["Pd", "4i", 0.4708, 0, 0.1713], ["Si", "2a", 0, 0, 0], ["Te", "4i", 0.3282, 0, 0.3314]], "relaxed_in": "r²SCAN", "starting_structure": "a calculated one from the Alexandria database"}, "values": {"unscreened_plasma_energy_of_free_electrons_eV": 3.58, "least_unscreened_plasma_energy_over_polarisations_eV": 2.85, "polarisation_of_plasmon_and_onset": "in the direction in which the crystal conducts best", "lowest_plasmon_eV": 12.91, "interband_onset_eV": null, "reflectance_percent": {"450 nm": 46, "550 nm": 53, "633 nm": 56, "650 nm": 57}, "permittivity_at_633_nm": {"ε1": -3.4, "ε2": 18}, "interband_ε2": {"0.5 eV": 73, "0.75 eV": 44, "1 eV": 31, "1.25 eV": 26, "1.5 eV": 23, "2 eV": 17, "3 eV": 10, "5 eV": 6.7}, "plasmonic_quality_−ε1/ε2_at_633_nm": 0.18, "colour_CIELAB": {"L*": 78, "a*": -1, "b*": 7, "C*": 7}, "sunlight_absorbed_by_an_opaque_piece_percent": 42, "daylight_through_a_10_nm_film_percent": 28, "width_of_hyperbolic_range_eV": 0.0, "absorption_of_a_small_sphere_in_water_um2_per_um3": {"400 to 700 nm": 19, "700 to 1350 nm": 5.5}, "mean_interband_ε2_from_800_to_2500_nm": 36}, "ground_state": {"method": "r²SCAN", "program": "dft", "energy_above_hull_meV_per_atom": 43, "magnetic_order": "none"}, "notes_on_the_results": {"notes": ["The free electrons' plasma energy is 3.58 eV (4.0 at 6° from c, 3.8 along b and 2.8 nearly perpendicular to the bc plane). The plasmon is given for light polarised in the direction in which the crystal conducts best. That polarisation's ε₁ first rises through zero at 3.11 eV, but with an ε₂ of 9.0 that is too damped to count as a plasmon. The lowest zero that is sharp, or has little loss, is the plasmon at 12.91 eV.", "For light polarised in the direction in which the crystal conducts best, the ε₂ of the transitions between bands is already over 1 at 0.3 eV, the lowest energy that is looked at, so no onset is given. A clear window, in which it stays under 1 just above the plasmon, is looked for only where the plasmon lies under 5 eV.", "At 633 nm, depending on the polarisation, the reflectance runs from 52 to 59%, a contrast of 7 points.", "The absorption of a small sphere of it in water has no strong, clear peak between 0.5 and 5 eV, but rises to 65 μm² per μm³ by 5 eV. The sphere's plasmon needs ε₁ near −3.5 and a small ε₂.", "From 0.63 eV to 1.90 eV, ε₁ is negative for one polarisation and positive for another, and that is the widest of several such stretches. But to count as hyperbolic it has to be larger in size than ε₂ in both, and no such range is 0.05 eV wide. Within that stretch it comes nearest at 1.40 eV, where ε is −9.2 + 27i along c and 7.8 + 24i perpendicular to the bc plane."]}, "run_times": {"this_property": ["r²SCAN single point with independent-particle optics (11 atoms, 360 k-points, 180-point k-mesh for the optics, 187 bands, k·p interpolation between the k-points): 55 s on 16 vCPUs (AMD EPYC)."]}}